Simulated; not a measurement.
{"formula": "K3Bi3SnO8", "space_group": "R-3m", "property": "band gap", "method": {"name": "HSE06, without phonons or spin–orbit coupling, but for the values that name the coupling", "program": "dft", "known_error": "In our tests on 56 compounds of Tl, Pb or Bi, HSE06 without spin–orbit coupling missed the measured gap by 0.5 eV on average, and was usually too wide."}, "notes": ["The change that spin–orbit coupling makes to the gap is from HSE06 made self-consistent with it.", "In our tests on 16 gaps under 4 eV, HSE06 with the coupling was 0.2 eV narrower than measured on average, and it can be 1 eV narrower in an ionic crystal.", "Coordinates of k are in the reciprocal axes of the conventional cell."], "values": {"band_gap_eV": 2.31, "gap_type": "indirect", "valence_top_at": "zone-boundary point k = (0.5, 0, 0.5)", "conduction_bottom_at": "zone-boundary point k = (0, 0, 1.5)", "least_direct_gap_eV": 2.79, "least_direct_gap_at": "zone-boundary point k = (0, 0, 1.5)", "band_gap_with_spin_orbit_eV": 2.0, "least_direct_gap_with_spin_orbit_eV": 2.47}, "structure": {"cell": {"a": 7, "c": 18.871}, "sites": [["K", "9d", 0.5, 0, 0.5], ["Bi", "9e", 0.5, 0, 0], ["Sn", "3a", 0, 0, 0], ["O", "6c", 0, 0, 0.266], ["O", "18h", 0.1472, 0.8528, 0.0599]], "relaxed_in": "r²SCAN", "starting_structure": "a calculated one from the Alexandria database"}, "ground_state": {"method": "r²SCAN", "program": "dft", "energy_above_hull_meV_per_atom": 103, "band_gap_eV": 1.65, "band_gap_with_spin_orbit_eV": 1.36, "magnetic_order": "none"}, "run_times": {"this_property": ["HSE06 single point with band energies, 2 runs (15 atoms, bands at 2 k-points): 11 s (16 k-points) and 25 s (50 k-points) on 16 vCPUs (Intel Xeon).", "HSE06+SOC single point with band energies (15 atoms, 16 k-points, bands at 2 k-points): 99 s on 16 vCPUs (Intel Xeon).", "Together these used 36 vCPU-minutes."]}}